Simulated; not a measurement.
{"fragment": "SiClOCH(CH3)2", "formula": "SiC3H7OCl", "face": "Ti₅Si₃(0001)", "about": "Part of a network of reactions for the thermal atomic layer deposition of Ti5Si3 on itself. The slab was cut from the crystal at rev-vdW-DF2's lattice (a = 7.444, c = 5.105 Å), and is 7.7 Å thick, with its lowest 53% of atoms held and Si and Ti outermost. In rev-vdW-DF2 it had the lowest surface energy of 13 endings of 3 low-index faces that aren't polar, each in its smallest cell, at chemical potentials midway between those of the film's equilibria with its two neighbouring solids. It's a magnet in rev-vdW-DF2, with up to 0.3 μB on an atom, and the learned potentials that proposed its structures take no spin. In rev-vdW-DF2's tests of this slab with Cl, CO and an adatom, a finer k-mesh than the energies' moved an energy of adsorption by up to 0.005 eV (0.2%), and more held layers by 0.08 eV (3.8%), where the percentages are of those energies' mean size. The moments lie in the slab's held underside, and the calculated crystal has none. They vary by a few μB a cell with the method and the k-mesh, at little cost in energy. r²SCAN+rVV10 would make the clean slab a stronger magnet, and 10 meV an atom lower than without spin, but that state isn't used.", "method": "Plane-wave PAW DFT. rev-vdW-DF2 made the structures and vibrations, from starts that learned potentials proposed, and r²SCAN+rVV10, optB88-vdW and RPBE are single points on those structures. optB88-vdW is close kin to rev-vdW-DF2, so their agreement shows little, and RPBE has no dispersion, so it binds large fragments too weakly. A star marks what is adsorbed. Each fragment is alone in its cell on a clean face, where a film that grows is crowded and rough. Energies are electronic, with no zero-point energy unless they say so. The slab is Ti54Si36, with its lowest 48 atoms held, in a cell of 1.44 nm² by 25 Å, with a dipole correction. Its k-mesh is 2×2 shifted for structures and 3×3 shifted for energies, which are extrapolated from a Gaussian smearing of 0.2 eV. Each energy had a search for lower electronic states. rev-vdW-DF2's also tested for a magnet, and the other methods have spin only where it found one. Free molecules and solids were relaxed in rev-vdW-DF2 too, in cells and meshes of their own, and each method has one cutoff for them and the slab. Atoms count as bonded within 1.22 times the sum of their covalent radii plus 0.1 Å, and hollows of different stacking aren't told apart. Wavenumbers are with the slab held still, so by the reduced mass the stretch of a bond to one of its atoms is too low, by up to about half where that atom is much the lighter.", "search": "The learned potential PET-MAD relaxed 112 starts, which were made by docking it at random sites. It then tried 96 changes to the lowest. Another learned potential relaxed 144 more starts. DFT relaxed 4 of the proposed structures.", "known_errors": ["Against 9 binding energies of H, O and small molecules on Ru, Rh and Ir, derived from measurements, the mean absolute error was 0.33 eV (29% of the mean size) in rev-vdW-DF2, 0.49 (43%) in r²SCAN+rVV10, 0.33 (29%) in optB88-vdW and 0.29 (25%) in RPBE. In rev-vdW-DF2, all of them were too strong. RPBE's error is mostly that of NH₃ and two alkanes, which it binds too weakly or not at all. In rev-vdW-DF2, 7 differences between them of over 0.2 eV (0.61 on average) were 25% off, and 100% had the right sign. So rev-vdW-DF2 missed our pass mark (0.2 eV and 25%, with differences under 50% off and 85% right in sign). Trends between faces are barely tested. No measured case had a halogen, a precursor or a large ligand, or was on Mo or a compound.", "A random 75 early fragments were searched again, about three times as hard and from another seed. In rev-vdW-DF2 that found a state over 0.1 eV lower (3% of a mean formation energy) in 6 of them, by at most 0.8 eV. The larger ones among them had had about 50 to 65 starts on PET-MAD, where later ones have 112."], "first_starts_that_became_something_else_on_PET-MAD": {"SiOCH(CH3)2* + Cl*": 32, "CH3CH(CH3)O* + Cl* + Si*": 1}, "formation_energy_eV": {"reaction": "3 CH4(g) + H2O(g) + SiH4(g) + HCl(g) → SiClOCH(CH3)2* + 6 H2(g)", "rev-vdW-DF2": -1.89, "r²SCAN+rVV10": -1.69, "optB88-vdW": -1.98, "RPBE": 0.18, "range": "2.16 eV, 151% of their mean size (0.29 eV without RPBE)", "signs": "differ, but only by RPBE's"}, "in_rev-vdW-DF2": {"bonded": "O to 1 Ti; Si to 3 Ti; Cl to 1 Ti", "bonds_to_the_slab_Å": {"O11–Ti(s)": [2.07], "Si12–Ti(s)": [2.44, 2.69, 2.81], "Cl13–Ti(s)": [2.5]}, "own_bonds_Å": {"C1–C5": 1.52, "C5–C7": 1.52, "C5–O11": 1.47, "O11–Si12": 1.75, "Si12–Cl13": 2.26}, "bader_charge_e": -0.94, "bader_charges_e": {"C1": 0.02, "C5": 0.44, "C7": 0.02, "O11": -1.34, "Si12": 0.58, "Cl13": -0.71}, "work_function_eV": {"clean": 4.54, "with_it": 4.24}, "d_band_centre_of_the_bonded_atoms_when_clean_eV": 0.95, "moment_of_the_cell_μB": {"clean": 2.07, "with_it": 1.92}, "largest_move_of_a_slab_atom_Å": 0.19, "wavenumbers_cm-1": "44 71 83 104 111 158 170 193 220 220 243 299 345 360 407 437 605 828 894 905 915 1079 1127 1158 1315 1332 1352 1367 1424 1426 1436 1448 2930 2939 2943 3007 3013 3019 3020", "structure_Å": "C1 0.00 0.00 3.52; H2 0.40 0.30 4.50; H3 -0.02 -1.10 3.48; H4 0.68 0.36 2.73; C5 -1.39 0.58 3.33; H6 -2.08 0.17 4.09; C7 -1.44 2.09 3.35; H8 -1.09 2.46 4.32; H9 -0.80 2.52 2.56; H10 -2.47 2.45 3.19; O11 -1.91 0.10 2.03; Si12 -3.21 -1.04 1.77; Cl13 -4.88 0.32 2.45; Ti(s) -1.70 0.29 -0.01; Ti(s) -3.32 -2.50 -0.18; Ti(s) -4.91 0.26 -0.05"}, "doubts": ["Some of these results are doubtful; see the notes after them."], "notes_on_the_results": {"doubts": ["It has no spin in r²SCAN+rVV10, which would make the slab a stronger magnet. Its energy includes rev-vdW-DF2's change with spin less the clean slab's, of -0.01 eV.", "It had the program's warning on its electronic state: unconfirmed state."]}, "run_times": ["a search for a fragment's poses with the learned potential PET-MAD (103 atoms): 1,012 s on 16 vCPUs (Intel Xeon).", "relaxations with a learned potential, and not DFT (103 atoms): 27 s on one shared H100.", "rev-vdW-DF2 relaxation of a slab, 5 runs (90 to 103 atoms): 360 to 2,131 s each on 16 vCPUs (AMD EPYC, Intel Xeon).", "rev-vdW-DF2 single point on a slab, with a search for lower electronic states, 4 runs (90 to 103 atoms): 38 to 9,352 s each on 16 vCPUs (AMD EPYC, Intel Xeon).", "r²SCAN+rVV10 single point on a slab, with a search for lower electronic states, 2 runs (90 to 103 atoms): 334 to 598 s each on 16 vCPUs (Intel Xeon).", "optB88-vdW single point on a slab, with a search for lower electronic states (90 atoms): 889 s on 16 vCPUs (AMD EPYC).", "RPBE single point on a slab, with a search for lower electronic states (90 atoms): 1,175 s on 16 vCPUs (AMD EPYC).", "rev-vdW-DF2 single point on a slab, with a search for lower electronic states (103 atoms): 1,091 s on 32 vCPUs (AMD EPYC).", "rev-vdW-DF2 force constants of an adsorbate by finite differences in the DFT code, 3 runs (103 atoms): 943 to 1,429 s each on 16 vCPUs (AMD EPYC).", "optB88-vdW single point on a slab, with a search for lower electronic states (103 atoms): 909 s on 32 vCPUs (AMD EPYC).", "RPBE single point on a slab, with a search for lower electronic states (103 atoms): 1,189 s on 32 vCPUs (Intel Xeon)."]}